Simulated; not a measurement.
{"stack_from_the_bottom_up": "Mo(110) | 1 atomic plane of Ti(0001) | Mo(110)", "subject": "The electrical resistance and the adhesion of a thin crystalline layer between two conductors, as at the floor of a via in a chip's wiring.", "series": ["Conductors on both sides of 1 atomic plane of Ti(0001) (what changes is the conductor, and with it the match of the lattices)", "Films of Ti(0001) between two crystals of Mo(110) (what changes is the film's thickness)"], "method": {"structure": "Plane-wave PAW r²SCAN in our DFT code, at 0 K, with a smooth cutoff centred on 450 eV and no spin–orbit coupling. The slab has 164 atoms and 105 Å², with vacuum beyond it and a dipole correction. Its crystals share one plane lattice, at which each bulk was relaxed along the normal. Each lead's outer planes keep that bulk's spacing, and the upper ones move as one block. The rest was relaxed with 8 k-points in the plane and 0.2 eV of Gaussian smearing, without spin.", "search": "The learned potentials PET-MAD-XS and PET-MAD proposed forms, in 360 relaxations and short anneals. Those varied each crystal's translation and twin, and the number of each lead's atoms at its face (by whole formula units), which come from or go to its bulk. 2 of 2 independent searches ended within 0.01 J/m² of PET-MAD's lowest. r²SCAN relaxed 1 form, and the lowest that kept both leads' crystals whole is given. The faces, their terminations and orientation, and the repeat were chosen, and not searched. The interfaces were kept sharp, so mixing and reaction weren't tried.", "resistance": "Landauer transmission at zero bias between two semi-infinite perfect crystals, from plane-wave PAW DFT in our DFT code, in r²SCAN, PBEsol and LAK (the meta-GGA of Lebeda, Aschebrock and Kümmel), all on one structure. The junction's potential comes from a slab of 314 atoms, with about 15 Å or more of each crystal, k-points that span 38 Å or more, a Gaussian smearing of 0.1 eV and no search for lower electronic states. Each crystal's potential comes from a bulk run of its own. The plane waves fade out smoothly around 450 eV in r²SCAN, 330 eV in PBEsol and 570 eV in LAK. The conductance per area, G, is averaged over the electrons' energies at 300 K, with the atoms at rest, and is summed over 50 inequivalent k-points in r²SCAN, on a fixed mesh of 12×8. With G₁ and G₂ the perfect crystals' ballistic conductances, the specific resistance is 1/G − (1/G₁ + 1/G₂)/2, a formula that takes the arriving electrons' directions to be randomised. 1 fΩ m² is 10⁻¹⁵ Ω m².", "adhesion": "The work of adhesion parts two materials. A bare lead is left with a perfect, pure face, for which any atoms come from or go to its bulk, and a film stays on its other side. The stack has the same layers from both ends, so only its upper side was parted. Each half keeps the stack's plane lattice, and was shaken and relaxed by r²SCAN, with no search for reconstructions. The energies are single points with 18 k-points and 0.15 eV of smearing, extrapolated to none, each with a search for lower electronic states, which tries other magnetic orders in r²SCAN only. PBEsol and RPBE use r²SCAN's structures, scaled evenly to their own mean volume of the two leads."}, "checks_and_errors": {"resistance": "This method missed its lab check. On sharp joins of 27 pairs of elemental metals, the main method differed from the resistances measured in cold, mostly sputtered multilayers by a factor of 1.8 on average, with 16 too high, and several off by over threefold. A magnet counted by a quarter of the sum of its two spins' resistances. Without the 4 pairs that mix most in those samples the mean factor was 1.6. Where two pairs' measurements differ by over 75%, it ordered them rightly 83% of the time. Through a layer of h-BN it was many orders of magnitude under the one measurement, whose transferred sheet may not have been in clean contact. We found no usable measurement for a conducting liner, a residue or a compound's join. As a second code, SIESTA with TBtrans repeated 88 of our smaller junctions in PBEsol, on the same structures and by the same formula. Of those, 53 had a liner or residue, and 81 were drawn at random. It gave no result on 2 more. It hadn't finished 2 more. Our DFT code's whole resistance differed from SIESTA's by a median 1.9%, and by at most 17%.", "adhesion": "Works of adhesion missed our lab check, on 12 similar pairs, nearly all with Cu. Clean cells at 0 K differed from the measurements, most of which were made hot, by 99% of their size on average (10 too high).", "our_tests_of_these_stacks": "In 12 stacks, longer leads with refined k-points moved the resistance by under 4%, but by 9% through graphene. In eight, denser k-points moved the work by under 1%. Relaxing 4 Å more of each lead moved the work by up to 3%, and the resistance by up to 4% in six joins and by 5, 9 and 21% through three crystalline films. In 11 such stacks drawn at random, a search of twice the effort from another seed found a form over 0.01 J/m² lower once, by 0.08 J/m². The match matters more: Mo(001) | TiN(001) | Mo(001) had about three times the resistance and twice the adhesion with Mo[100] along TiN[110], atom for atom, as with their cube axes aligned, at 8:9 cells.", "limits": "The film has no vacancies or grain boundaries, and its atoms are at rest, so it lacks a real film's own resistivity, and its resistance needn't rise with its thickness. A real liner is often amorphous, off its formula or oxidised. A small repeat has no widely spaced misfit dislocations, and fixes the crystals' orientation and strain."}, "layers_in_r²SCAN": {"lower Mo": {"crystal": "bcc", "surface_cells": 15, "principal_strains_in_the_plane_percent": [0.2, -0.5], "strain_along_the_normal_percent": 0.1}, "Ti": {"crystal": "hcp", "surface_cells": 14, "principal_strains_in_the_plane_percent": [0.9, -0.4], "height_from_its_lowest_atom_to_its_highest_A": 0.0, "mean_and_largest_distance_of_an_atom_from_its_crystal's_site_A": [0.59, 1.03], "least_angle_between_its_closest_rows_and_those_of_the_crystal_below_deg": 0}, "upper Mo": {"crystal": "bcc", "surface_cells": 15, "principal_strains_in_the_plane_percent": [0.2, -0.5], "strain_along_the_normal_percent": 0.1, "least_angle_between_its_closest_rows_and_those_of_the_crystal_below_deg": 0}, "atoms_added_to_the_lower_and_the_upper_lead's_perfect_face": [0, 0]}, "resistance": {"by_method": {"r²SCAN": {"specific_resistance_fOhm_m2": 0.733, "conductance_per_fOhm_m2": 0.6243, "perfect_crystal's_ballistic_conductance_per_fOhm_m2": 1.15, "percent_of_channels_reflected": 45.7, "change_in_the_resistance_on_every_other_k_point_percent": 2.2}, "PBEsol": {"specific_resistance_fOhm_m2": 0.685, "conductance_per_fOhm_m2": 0.6572, "perfect_crystal's_ballistic_conductance_per_fOhm_m2": 1.2, "percent_of_channels_reflected": 45.0, "change_in_the_resistance_on_every_other_k_point_percent": 1.4}, "LAK": {"specific_resistance_fOhm_m2": 0.79, "conductance_per_fOhm_m2": 0.5889, "perfect_crystal's_ballistic_conductance_per_fOhm_m2": 1.1, "percent_of_channels_reflected": 46.5, "change_in_the_resistance_on_every_other_k_point_percent": 1.8}}, "range_across_methods_as_percent_of_their_mean": 14.2, "what_it_adds_to_a_via_of_10_by_10_nm_in_r²SCAN_ohm": 7.33}, "adhesion": {"Ti | upper Mo": {"work_of_adhesion_J_m2": {"r²SCAN": 5.13, "PBEsol": 5.38, "RPBE": 4.53}, "work_functions_of_the_parted_faces_in_r²SCAN_eV": {"lower half": 3.93, "upper half": 4.55}}}, "with_copper_for_comparison": {"Cu(111) | 1 atomic plane of Ti(0001) | Cu(111)": {"specific_resistance_fOhm_m2": {"r²SCAN": 1.3, "PBEsol": 1.01, "LDA": 0.953}, "least_work_of_adhesion_J_m2": {"r²SCAN": 3.32, "PBEsol": 3.6, "RPBE": 2.77}, "notes": ["r²SCAN's resistance is with spin, and with moments of up to 1.1 μB at or near the film. Without spin the same structure has 0.985 fΩ m² (24% less). PBEsol kept moments too, so the value without spin needn't be the truer one."]}}, "bonds_and_charges_in_r²SCAN": {"lower Mo | Ti": {"spacing_of_the_two_first_layers_A": 2.24, "their_ranges_of_heights_A": [0.07, 0.0], "pairs_of_the_two_materials": {"Mo-Ti": {"shortest_A": 2.66, "within_3.48_A": {"per_nm2": 53.3, "mean_A": 2.95}}}, "atoms_at_the_interface": {"lower Mo": {"Mo": {"atoms": 15, "mean_bader_charge_e": -0.44}}, "Ti": {"Ti": {"atoms": 14, "mean_bader_charge_e": 0.92}}}}, "Ti | upper Mo": {"spacing_of_the_two_first_layers_A": 2.24, "their_ranges_of_heights_A": [0.0, 0.07], "pairs_of_the_two_materials": {"Ti-Mo": {"shortest_A": 2.66, "within_3.48_A": {"per_nm2": 53.3, "mean_A": 2.95}}}, "atoms_at_the_interface": {"Ti": {"Ti": {"atoms": 14, "mean_bader_charge_e": 0.92}}, "upper Mo": {"Mo": {"atoms": 15, "mean_bader_charge_e": -0.44}}}}, "the leads' deeper relaxed planes": {"lower Mo": {"Mo": {"atoms": 30, "mean_bader_charge_e": 0.01}}, "upper Mo": {"Mo": {"atoms": 30, "mean_bader_charge_e": 0.01}}}, "net_bader_charge_e_per_nm2": {"lower Mo": -6.2, "Ti": 12.3, "upper Mo": -6.2}}, "notes": ["The Ti is partly rebuilt, with its atoms 0.6 Å from its crystal's sites on average, and up to 1.0 Å.", "r²SCAN found moments of up to 1.4 μB in the lower half, counting the slab's far faces.", "PBEsol found moments of up to 0.3 μB in the lower half, counting the slab's far faces.", "RPBE found moments of up to 0.8 μB in the lower half, counting the slab's far faces."], "structure": {"about": "The relaxed slab. Its first 30 atoms and its next 30 are perfect crystal, which the lower and the upper lead continue.", "cell_A": [[7.7343, 0.0, 0.0], [0.0, 13.5799, 0.0], [0.0, 0.0, 36.0]], "atoms_A": [["Mo", 5.156, 9.959, 8.731], ["Mo", 0.0, 10.864, 8.731], ["Mo", 2.578, 11.769, 8.731], ["Mo", 5.156, 12.675, 8.731], ["Mo", 0.0, 0.0, 8.731], ["Mo", 2.578, 0.905, 8.731], ["Mo", 5.156, 1.811, 8.731], ["Mo", 0.0, 2.716, 8.731], ["Mo", 2.578, 3.621, 8.731], ["Mo", 5.156, 4.527, 8.731], ["Mo", 0.0, 5.432, 8.731], ["Mo", 2.578, 6.337, 8.731], ["Mo", 5.156, 7.243, 8.731], ["Mo", 0.0, 8.148, 8.731], ["Mo", 2.578, 9.053, 8.731], ["Mo", 6.445, 9.053, 6.5], ["Mo", 1.289, 9.959, 6.5], ["Mo", 3.867, 10.864, 6.5], ["Mo", 6.445, 11.769, 6.5], ["Mo", 1.289, 12.675, 6.5], ["Mo", 3.867, 0.0, 6.5], ["Mo", 6.445, 0.905, 6.5], ["Mo", 1.289, 1.811, 6.5], ["Mo", 3.867, 2.716, 6.5], ["Mo", 6.445, 3.621, 6.5], ["Mo", 1.289, 4.527, 6.5], ["Mo", 3.867, 5.432, 6.5], ["Mo", 6.445, 6.337, 6.5], ["Mo", 1.289, 7.243, 6.5], ["Mo", 3.867, 8.148, 6.5], ["Mo", 5.155, 12.674, 26.554], ["Mo", -0.001, 0.0, 26.554], ["Mo", 2.577, 0.905, 26.554], ["Mo", 5.155, 1.81, 26.554], ["Mo", -0.001, 2.716, 26.554], ["Mo", 2.577, 3.621, 26.554], ["Mo", 5.155, 4.526, 26.554], ["Mo", -0.001, 5.432, 26.554], ["Mo", 2.577, 6.337, 26.554], ["Mo", 5.155, 7.242, 26.554], ["Mo", -0.001, 8.148, 26.554], ["Mo", 2.577, 9.053, 26.554], ["Mo", 5.155, 9.958, 26.554], ["Mo", -0.001, 10.864, 26.554], ["Mo", 2.577, 11.769, 26.554], ["Mo", 3.866, 0.0, 28.785], ["Mo", 6.444, 0.905, 28.785], ["Mo", 1.288, 1.81, 28.785], ["Mo", 3.866, 2.716, 28.785], ["Mo", 6.444, 3.621, 28.785], ["Mo", 1.288, 4.526, 28.785], ["Mo", 3.866, 5.432, 28.785], ["Mo", 6.444, 6.337, 28.785], ["Mo", 1.288, 7.242, 28.785], ["Mo", 3.866, 8.148, 28.785], ["Mo", 6.444, 9.053, 28.785], ["Mo", 1.288, 9.958, 28.785], ["Mo", 3.866, 10.864, 28.785], ["Mo", 6.444, 11.769, 28.785], ["Mo", 1.288, 12.674, 28.785], ["Mo", 1.274, 12.648, 15.409], ["Mo", 3.848, -0.013, 15.41], ["Mo", 6.435, 0.9, 15.406], ["Mo", 1.288, 1.809, 15.409], ["Mo", 3.867, 2.717, 15.409], ["Mo", 6.455, 3.626, 15.406], ["Mo", 1.308, 4.539, 15.41], ["Mo", 3.881, 5.458, 15.409], ["Mo", 6.472, 6.351, 15.404], ["Mo", 1.305, 7.249, 15.35], ["Mo", 3.856, 8.17, 15.415], ["Mo", 6.445, 9.053, 15.397], ["Mo", 1.3, 9.936, 15.415], ["Mo", 3.85, 10.857, 15.35], ["Mo", 6.418, 11.755, 15.404], ["Mo", 2.572, 11.767, 13.188], ["Mo", 5.153, 12.674, 13.193], ["Mo", -0.004, -0.004, 13.202], ["Mo", 2.574, 0.903, 13.202], ["Mo", 5.153, 1.808, 13.202], ["Mo", 0.002, 2.718, 13.202], ["Mo", 2.581, 3.623, 13.202], ["Mo", 5.16, 4.53, 13.202], ["Mo", 0.003, 5.432, 13.193], ["Mo", 2.584, 6.339, 13.188], ["Mo", 5.156, 7.245, 13.185], ["Mo", 0.0, 8.152, 13.182], ["Mo", 2.578, 9.053, 13.171], ["Mo", 5.156, 9.954, 13.182], ["Mo", 0.0, 10.861, 13.185], ["Mo", 3.868, 10.868, 10.957], ["Mo", 6.444, 11.771, 10.963], ["Mo", 1.285, 12.677, 10.963], ["Mo", 3.865, 0.002, 10.967], ["Mo", 6.444, 0.908, 10.968], ["Mo", 1.288, 1.81, 10.969], ["Mo", 3.868, 2.716, 10.969], ["Mo", 6.446, 3.619, 10.968], ["Mo", 1.291, 4.525, 10.967], ["Mo", 3.871, 5.429, 10.963], ["Mo", 6.447, 6.335, 10.963], ["Mo", 1.288, 7.238, 10.957], ["Mo", 3.867, 8.148, 10.961], ["Mo", 6.445, 9.053, 10.957], ["Mo", 1.289, 9.958, 10.961], ["Ti", 0.052, 5.492, 17.643], ["Ti", 5.187, 4.528, 17.643], ["Ti", 2.592, 3.656, 17.643], ["Ti", 0.006, 2.728, 17.643], ["Ti", 5.15, 1.799, 17.643], ["Ti", 2.563, 0.871, 17.643], ["Ti", 7.703, 0.0, 17.643], ["Ti", 5.104, 12.615, 17.643], ["Ti", 2.51, 11.585, 17.643], ["Ti", 7.564, 10.898, 17.643], ["Ti", 4.94, 9.855, 17.643], ["Ti", 0.216, 8.252, 17.643], ["Ti", 5.326, 7.209, 17.643], ["Ti", 2.646, 6.522, 17.643], ["Mo", 1.3, 9.937, 19.871], ["Mo", 3.85, 10.858, 19.936], ["Mo", 6.418, 11.757, 19.882], ["Mo", 1.275, 12.65, 19.876], ["Mo", 3.848, -0.012, 19.876], ["Mo", 6.436, 0.901, 19.879], ["Mo", 1.288, 1.81, 19.876], ["Mo", 3.868, 2.719, 19.876], ["Mo", 6.455, 3.628, 19.879], ["Mo", 1.308, 4.54, 19.876], ["Mo", 3.882, 5.459, 19.876], ["Mo", 6.472, 6.352, 19.882], ["Mo", 1.306, 7.251, 19.936], ["Mo", 3.856, 8.171, 19.871], ["Mo", 6.445, 9.054, 19.889], ["Mo", 0.0, 10.862, 22.101], ["Mo", 2.572, 11.768, 22.098], ["Mo", 5.153, 12.675, 22.092], ["Mo", -0.004, -0.003, 22.084], ["Mo", 2.574, 0.905, 22.084], ["Mo", 5.153, 1.809, 22.083], ["Mo", 0.002, 2.719, 22.083], ["Mo", 2.581, 3.624, 22.084], ["Mo", 5.16, 4.531, 22.084], ["Mo", 0.003, 5.433, 22.092], ["Mo", 2.584, 6.34, 22.098], ["Mo", 5.156, 7.246, 22.101], ["Mo", 0.0, 8.153, 22.104], ["Mo", 2.578, 9.054, 22.115], ["Mo", 5.155, 9.956, 22.104], ["Mo", 6.443, 11.772, 24.322], ["Mo", 1.284, 12.678, 24.322], ["Mo", 3.865, 0.002, 24.319], ["Mo", 6.444, 0.908, 24.318], ["Mo", 1.288, 1.811, 24.316], ["Mo", 3.867, 2.717, 24.316], ["Mo", 6.446, 3.619, 24.318], ["Mo", 1.29, 4.525, 24.319], ["Mo", 3.871, 5.429, 24.322], ["Mo", 6.446, 6.336, 24.322], ["Mo", 1.288, 7.238, 24.329], ["Mo", 3.866, 8.149, 24.325], ["Mo", 6.445, 9.054, 24.329], ["Mo", 1.289, 9.959, 24.325], ["Mo", 3.867, 10.869, 24.329]]}, "run_times": ["r²SCAN relaxation of a bulk crystal, in our DFT code, 2 runs (1 to 2 atoms): 4 to 5 s each on 8 vCPUs (AMD EPYC).", "r²SCAN relaxation of the bulk crystals on their common plane lattice, in our DFT code (1 atoms): 38 s on 16 vCPUs (AMD EPYC).", "search for the stack's forms with the learned potentials PET-MAD-XS and PET-MAD, 2 runs (164 atoms): 604 to 811 s each on 16 vCPUs (AMD EPYC).", "r²SCAN relaxation of the stack, in our DFT code (164 atoms): 802 s on 32 vCPUs (AMD EPYC 9755).", "r²SCAN single point, in our DFT code (164 atoms): 98 s on one H100.", "r²SCAN relaxation of one of the parted halves, in our DFT code, 2 runs (75 to 89 atoms): 152 to 269 s each on 16 vCPUs (Intel Xeon, Intel Xeon 6975P-C).", "r²SCAN single point, in our DFT code, 2 runs (75 to 89 atoms): 2,475 to 8,505 s each on 16 vCPUs (AMD EPYC 9755, Intel Xeon 6975P-C).", "r²SCAN relaxation of one of the parted halves, in our DFT code (89 atoms): 29 s on one H100.", "r²SCAN single point, in our DFT code (89 atoms): 8,113 s on 32 vCPUs (Intel Xeon).", "PBEsol relaxation of a bulk crystal, in our DFT code (1 atoms): 6 s on 8 vCPUs (AMD EPYC).", "PBEsol single point, in our DFT code, 2 runs (89 to 164 atoms): 39 to 41 s each on one H100.", "RPBE relaxation of a bulk crystal, in our DFT code (1 atoms): 6 s on 8 vCPUs (AMD EPYC).", "RPBE single point, in our DFT code, 2 runs (89 to 164 atoms): 30 to 48 s each on one H100.", "PBEsol single point, in our DFT code, in which at least one calculation stopped for want of memory: 908 s on 16 vCPUs (Intel Xeon).", "PBEsol single point, in our DFT code (75 atoms): 296 s on 32 vCPUs (Intel Xeon).", "RPBE single point, in our DFT code (75 atoms): 480 s on 16 vCPUs (AMD EPYC).", "r²SCAN transmission in our DFT code (314 atoms): 186 s on one H100.", "PBEsol transmission in our DFT code (314 atoms): 166 s on one H100.", "LAK transmission in our DFT code (314 atoms): 259 s on one H100."]}